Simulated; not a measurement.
{"formula": "SbB3O6", "space_group": "C2", "property": "band gap", "method": {"name": "HSE06, without phonons or spin–orbit coupling, but for the values that name the coupling", "program": "dft"}, "notes": ["The change that spin–orbit coupling makes to the gap is from HSE06 made self-consistent with it.", "Coordinates of k are in the reciprocal axes of the conventional cell."], "values": {"band_gap_eV": 5.32, "gap_type": "indirect", "valence_top_at": "zone-boundary point k = (1, 0, −0.5)", "conduction_bottom_at": "zone-boundary point k = (0, 0, 0.5)", "least_direct_gap_eV": 5.85, "least_direct_gap_at": "zone-boundary point k = (1, 0, 0)", "band_gap_with_spin_orbit_eV": 5.29, "least_direct_gap_with_spin_orbit_eV": 5.81}, "structure": {"cell": {"a": 7.122, "b": 5.015, "c": 6.42, "beta": 105.61}, "sites": [["Sb", "2a", 0, 0, 0], ["B", "2b", 0, 0.7339, 0.5], ["B", "4c", 0.2454, 0.578, 0.302], ["O", "4c", 0.0932, 0.9132, 0.6876], ["O", "4c", 0.1481, 0.567, 0.4537], ["O", "4c", 0.1983, 0.7258, 0.1166]], "relaxed_in": "r²SCAN", "starting_structure": "a calculated one, made by putting other elements into a structure from the Materials Project or the Crystallography Open Database and relaxing it with the learned potential PET-OMat"}, "ground_state": {"method": "r²SCAN", "program": "dft", "energy_above_hull_meV_per_atom": 0, "band_gap_eV": 4.46, "band_gap_with_spin_orbit_eV": 4.44, "magnetic_order": "none"}, "notes_on_the_results": {"on_the_method": {"known_error": "In our tests on crystals other than halides to which it gave 4 to 6 eV, HSE06 missed 14 measured band gaps by 0.4 eV on average, nearly always too narrow, and 28 edges of absorption by as much, either way."}}, "run_times": {"this_property": ["HSE06 single point with band energies, 2 runs (10 atoms): 16 s (30 k-points, bands at 2 k-points) and 25 s (48 k-points, bands at 4 k-points) on 16 vCPUs.", "HSE06+SOC single point with band energies (10 atoms, 30 k-points, bands at 2 k-points): 64 s on 16 vCPUs (AMD EPYC).", "Together these used 28 vCPU-minutes."]}}